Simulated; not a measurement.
{"series": "Core levels after adsorption of compounds of Hf on bare amorphous InGaZnO₄", "what_changes": "the ligands", "about": "These values are gathered from the members' own records, and the series may have further members that aren't given here. A pair of members is compared in the methods that have both. The methods disagree on it if two put it in opposite orders, each by more than any stated margin, and it's otherwise too close to tell if one is within that margin. Signs are counted likewise. A percentage is null where the mean size is within the margin. Agreement between methods doesn't show that they're right.", "quantities": [{"quantity": "Hf 4f7/2 binding energy from the clean face's vacuum level, in eV", "methods_and_checks": ["Plane-wave PAW DFT in VASP 6.6.1, as the difference of total energies with and without a core hole, corrected on a surface for the hole's periodic images. Each functional takes the same structure, which r²SCAN+rVV10 in our DFT code relaxed, mostly from a learned potential's proposal. Each element's binding energies are tied to one measured line, so the functionals' agreement on their size shows little, and it's their changes between members that test them. The runs have a frozen core, and on our test molecules r²SCAN's 2p shifts of Al, Si, P and S were on average 6 to 7% larger than all-electron PySCF's, by up to 0.6 eV, and some metals' were off by as large a share or more. A small shift whose initial- and final-state parts nearly cancel can be off by a larger one. A member with unlike atoms of an element gives the sort that its note names. Unless the quantity names an element, that atom can be of another element from one member to the next, as the one that binds comes first. Outside metals each face has its own zero, its vacuum level, so a change of binding energy between faces includes that of their potentials, and spectra wouldn't show it as it stands. Members can differ in their site and coverage, and their own records have the known errors."], "members": [{"member": "HfCl4", "note": "4f7/2 of Hf in HfCl4, bonded to 4 Cl, and to 2 O of the surface; its sort is unchecked against measurements", "r²SCAN": 23.15, "HSE06": 23.21, "PBEsol": 22.66}, {"member": "Hf(NMe2)4", "note": "4f7/2 of Hf in Hf(NMe2)4, bonded to 4 N, and to 2 O of the surface; its own record has a doubt; its sort is unchecked against measurements", "r²SCAN": 22.31, "HSE06": 22.36, "PBEsol": 21.91}, {"member": "HfCp(NMe2)3", "note": "4f7/2 of Hf in HfCp(NMe2)3, bonded to 3 N and 5 C, and to O of the surface; its sort is unchecked against measurements", "r²SCAN": 21.84, "HSE06": 21.83, "PBEsol": 21.46}], "agreement": {"margin": 0.1, "all methods": {"on_each_member's_sign": {"agree": 3, "disagree": 0}, "on_each_pair's_order": {"agree": 3, "disagree": 0}}, "HSE06 against r²SCAN": {"on_each_member's_sign": {"agree": 3, "disagree": 0}, "on_each_pair's_order": {"agree": 3, "disagree": 0}, "mean_difference": 0.0333, "mean_absolute_difference_as_percent_of_the_mean_size": 0.2, "mean_absolute_difference_in_changes_between_members_as_percent_of_their_mean_size": 5.3}, "PBEsol against r²SCAN": {"on_each_member's_sign": {"agree": 3, "disagree": 0}, "on_each_pair's_order": {"agree": 3, "disagree": 0}, "mean_difference": -0.423, "mean_absolute_difference_as_percent_of_the_mean_size": 1.9, "mean_absolute_difference_in_changes_between_members_as_percent_of_their_mean_size": 8.4}}}, {"quantity": "shift of the named atom's line from the free molecule's, in eV", "methods_and_checks": ["Plane-wave PAW DFT in VASP 6.6.1, as the difference of total energies with and without a core hole, corrected on a surface for the hole's periodic images. Each functional takes the same structure, which r²SCAN+rVV10 in our DFT code relaxed, mostly from a learned potential's proposal. Each element's binding energies are tied to one measured line, so the functionals' agreement on their size shows little, and it's their changes between members that test them. The runs have a frozen core, and on our test molecules r²SCAN's 2p shifts of Al, Si, P and S were on average 6 to 7% larger than all-electron PySCF's, by up to 0.6 eV, and some metals' were off by as large a share or more. A small shift whose initial- and final-state parts nearly cancel can be off by a larger one. A member with unlike atoms of an element gives the sort that its note names. Unless the quantity names an element, that atom can be of another element from one member to the next, as the one that binds comes first. Outside metals each face has its own zero, its vacuum level, so a change of binding energy between faces includes that of their potentials, and spectra wouldn't show it as it stands. Members can differ in their site and coverage, and their own records have the known errors."], "members": [{"member": "HfCl4", "note": "4f7/2 of Hf in HfCl4, bonded to 4 Cl, and to 2 O of the surface; counted from free HfCl4's Hf bonded to 4 Cl; its sort is unchecked against measurements", "r²SCAN": -1.12, "HSE06": -1.06, "PBEsol": -1.23}, {"member": "Hf(NMe2)4", "note": "4f7/2 of Hf in Hf(NMe2)4, bonded to 4 N, and to 2 O of the surface; counted from free Hf(NMe2)4's Hf bonded to 4 N; its own record has a doubt; its sort is unchecked against measurements", "r²SCAN": 2.11, "HSE06": 2.17, "PBEsol": 1.99}, {"member": "HfCp(NMe2)3", "note": "4f7/2 of Hf in HfCp(NMe2)3, bonded to 3 N and 5 C, and to O of the surface; counted from free HfCp(NMe2)3's Hf bonded to 3 N and 5 C; its sort is unchecked against measurements", "r²SCAN": 1.39, "HSE06": 1.45, "PBEsol": 1.29}], "agreement": {"margin": 0.1, "all methods": {"on_each_member's_sign": {"agree": 3, "disagree": 0}, "on_each_pair's_order": {"agree": 3, "disagree": 0}}, "HSE06 against r²SCAN": {"on_each_member's_sign": {"agree": 3, "disagree": 0}, "on_each_pair's_order": {"agree": 3, "disagree": 0}, "mean_difference": 0.06, "mean_absolute_difference_as_percent_of_the_mean_size": 3.9, "mean_absolute_difference_in_changes_between_members_as_percent_of_their_mean_size": 0.0}, "PBEsol against r²SCAN": {"on_each_member's_sign": {"agree": 3, "disagree": 0}, "on_each_pair's_order": {"agree": 3, "disagree": 0}, "mean_difference": -0.11, "mean_absolute_difference_as_percent_of_the_mean_size": 7.1, "mean_absolute_difference_in_changes_between_members_as_percent_of_their_mean_size": 0.6}}}, {"quantity": "shift from the substrate's own line, of a surface atom that the species has changed, in eV", "methods_and_checks": ["Plane-wave PAW DFT in VASP 6.6.1, as the difference of total energies with and without a core hole, corrected on a surface for the hole's periodic images. Each functional takes the same structure, which r²SCAN+rVV10 in our DFT code relaxed, mostly from a learned potential's proposal. Each element's binding energies are tied to one measured line, so the functionals' agreement on their size shows little, and it's their changes between members that test them. The runs have a frozen core, and on our test molecules r²SCAN's 2p shifts of Al, Si, P and S were on average 6 to 7% larger than all-electron PySCF's, by up to 0.6 eV, and some metals' were off by as large a share or more. A small shift whose initial- and final-state parts nearly cancel can be off by a larger one. A member with unlike atoms of an element gives the sort that its note names. Unless the quantity names an element, that atom can be of another element from one member to the next, as the one that binds comes first. Outside metals each face has its own zero, its vacuum level, so a change of binding energy between faces includes that of their potentials, and spectra wouldn't show it as it stands. Members can differ in their site and coverage, and their own records have the known errors."], "members": [{"member": "HfCl4", "note": "2p3/2 of surface Zn bonded to 3 O, and to Cl of the species; its sort is unchecked against measurements", "r²SCAN": 0.59, "HSE06": 0.6, "PBEsol": 0.55}, {"member": "Hf(NMe2)4", "note": "2p3/2 of surface Zn bonded to 3 O, and to N of the species; its own record has a doubt; its sort is unchecked against measurements", "r²SCAN": 0.3, "HSE06": 0.31, "PBEsol": 0.29}, {"member": "HfCp(NMe2)3", "note": "2p3/2 of surface Zn bonded to 3 O, and to N of the species; its sort is unchecked against measurements", "r²SCAN": -0.01, "HSE06": -0.04, "PBEsol": 0.0}], "agreement": {"margin": 0.1, "all methods": {"on_each_member's_sign": {"agree": 2, "disagree": 0, "too_close_to_tell": 1}, "on_each_pair's_order": {"agree": 3, "disagree": 0}}, "HSE06 against r²SCAN": {"on_each_member's_sign": {"agree": 2, "disagree": 0, "too_close_to_tell": 1}, "on_each_pair's_order": {"agree": 3, "disagree": 0}, "mean_difference": -0.00333, "mean_absolute_difference_as_percent_of_the_mean_size": 5.6, "mean_absolute_difference_in_changes_between_members_as_percent_of_their_mean_size": 6.7}, "PBEsol against r²SCAN": {"on_each_member's_sign": {"agree": 2, "disagree": 0, "too_close_to_tell": 1}, "on_each_pair's_order": {"agree": 3, "disagree": 0}, "mean_difference": -0.0133, "mean_absolute_difference_as_percent_of_the_mean_size": 6.7, "mean_absolute_difference_in_changes_between_members_as_percent_of_their_mean_size": 8.3}}}, {"quantity": "N 1s binding energy from the clean face's vacuum level, in eV", "methods_and_checks": ["Plane-wave PAW DFT in VASP 6.6.1, as the difference of total energies with and without a core hole, corrected on a surface for the hole's periodic images. Each functional takes the same structure, which r²SCAN+rVV10 in our DFT code relaxed, mostly from a learned potential's proposal. Each element's binding energies are tied to one measured line, so the functionals' agreement on their size shows little, and it's their changes between members that test them. The runs have a frozen core, and on our test molecules r²SCAN's 2p shifts of Al, Si, P and S were on average 6 to 7% larger than all-electron PySCF's, by up to 0.6 eV, and some metals' were off by as large a share or more. A small shift whose initial- and final-state parts nearly cancel can be off by a larger one. A member with unlike atoms of an element gives the sort that its note names. Unless the quantity names an element, that atom can be of another element from one member to the next, as the one that binds comes first. Outside metals each face has its own zero, its vacuum level, so a change of binding energy between faces includes that of their potentials, and spectra wouldn't show it as it stands. Members can differ in their site and coverage, and their own records have the known errors."], "members": [{"member": "Hf(NMe2)4", "note": "1s of N in Hf(NMe2)4, bonded to 2 C and Hf, and to Ga of the surface; its own record has a doubt; its sort is unchecked against measurements", "r²SCAN": 404.07, "HSE06": 404.19, "PBEsol": 404.18}, {"member": "HfCp(NMe2)3", "note": "1s of N in HfCp(NMe2)3, bonded to 2 C and Hf, and to Ga of the surface; its sort is unchecked against measurements", "r²SCAN": 404.13, "HSE06": 404.24, "PBEsol": 404.22}], "agreement": {"margin": 0.1, "all methods": {"on_each_member's_sign": {"agree": 2, "disagree": 0}, "on_each_pair's_order": {"agree": 0, "disagree": 0, "too_close_to_tell": 1}}, "HSE06 against r²SCAN": {"on_each_member's_sign": {"agree": 2, "disagree": 0}, "on_each_pair's_order": {"agree": 0, "disagree": 0, "too_close_to_tell": 1}, "mean_difference": 0.115, "mean_absolute_difference_as_percent_of_the_mean_size": 0.0, "mean_absolute_difference_in_changes_between_members_as_percent_of_their_mean_size": null}, "PBEsol against r²SCAN": {"on_each_member's_sign": {"agree": 2, "disagree": 0}, "on_each_pair's_order": {"agree": 0, "disagree": 0, "too_close_to_tell": 1}, "mean_difference": 0.1, "mean_absolute_difference_as_percent_of_the_mean_size": 0.0, "mean_absolute_difference_in_changes_between_members_as_percent_of_their_mean_size": null}}}, {"quantity": "C 1s binding energy from the clean face's vacuum level, in eV", "methods_and_checks": ["Plane-wave PAW DFT in VASP 6.6.1, as the difference of total energies with and without a core hole, corrected on a surface for the hole's periodic images. Each functional takes the same structure, which r²SCAN+rVV10 in our DFT code relaxed, mostly from a learned potential's proposal. Each element's binding energies are tied to one measured line, so the functionals' agreement on their size shows little, and it's their changes between members that test them. The runs have a frozen core, and on our test molecules r²SCAN's 2p shifts of Al, Si, P and S were on average 6 to 7% larger than all-electron PySCF's, by up to 0.6 eV, and some metals' were off by as large a share or more. A small shift whose initial- and final-state parts nearly cancel can be off by a larger one. A member with unlike atoms of an element gives the sort that its note names. Unless the quantity names an element, that atom can be of another element from one member to the next, as the one that binds comes first. Outside metals each face has its own zero, its vacuum level, so a change of binding energy between faces includes that of their potentials, and spectra wouldn't show it as it stands. Members can differ in their site and coverage, and their own records have the known errors."], "members": [{"member": "Hf(NMe2)4", "note": "1s of C in Hf(NMe2)4, bonded to 3 H and N; its own record has a doubt; its sort is unchecked against measurements", "r²SCAN": 291.5, "HSE06": 291.56, "PBEsol": 291.44}, {"member": "HfCp(NMe2)3", "note": "1s of C in HfCp(NMe2)3, bonded to 3 H and N; its sort is unchecked against measurements", "r²SCAN": 291.02, "HSE06": 291.08, "PBEsol": 290.92}], "agreement": {"margin": 0.1, "all methods": {"on_each_member's_sign": {"agree": 2, "disagree": 0}, "on_each_pair's_order": {"agree": 1, "disagree": 0}}, "HSE06 against r²SCAN": {"on_each_member's_sign": {"agree": 2, "disagree": 0}, "on_each_pair's_order": {"agree": 1, "disagree": 0}, "mean_difference": 0.06, "mean_absolute_difference_as_percent_of_the_mean_size": 0.0, "mean_absolute_difference_in_changes_between_members_as_percent_of_their_mean_size": 0.0}, "PBEsol against r²SCAN": {"on_each_member's_sign": {"agree": 2, "disagree": 0}, "on_each_pair's_order": {"agree": 1, "disagree": 0}, "mean_difference": -0.08, "mean_absolute_difference_as_percent_of_the_mean_size": 0.0, "mean_absolute_difference_in_changes_between_members_as_percent_of_their_mean_size": 8.3}}}]}